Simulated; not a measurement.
{"material": "amorphous SiO₂/largely crystalline HfO₂ with an oxide layer of 50% Dy and 50% Ga", "family": "dipole layers between amorphous silica and largely crystalline hafnia", "design": {"dopant": "Ga", "codopant": "Dy", "share": 50}, "added_cations_1e14_per_cm2": {"Dy": 3.63, "Ga": 3.63}, "method": "Learned potentials made this structure. NEP89 quenched the two films, and PET-MAD relaxed them, and then, with every mass set to 25 u, melted the middle of the stack at 5000 K, held it at 3200 K for 4.5 ps, cooled it to 1400 K in 9 ps and then to 100 K, and relaxed it. r²SCAN in our DFT code at 500 eV (PAW, Γ point, dipole correction) then relaxed it for up to 12 steps, towards 0.12 eV/Å. Atoms tagged 0 stayed where the potentials put them, and those tagged 2 moved as one body. The undoped stacks' and crystalline oxides' values were calculated beforehand in our DFT code, with the same PAW files. A threshold shift is the vacuum step of a blank, which is the same stack with a layer of HfO₂, less this stack's. The learned potential is poor for open 4f shells, so it melted Y in place of Dy, and only the DFT relaxation tells the two apart. There Dy is trivalent, with its 4f electrons held in the core, so their levels are left out of the gap.", "check_against_measurements": "This method missed its check: for six elements, differences between mean shifts were 0.32 V off, where 0.25 was allowed and predicting no change gives 0.44. That supports a large change's direction, and not its size. The other quantities are unchecked. Measured with Dy alone, in other stacks: about −0.25 V from a 1 nm cap, of which an unknown share reached the interface (Van Elshocht et al., Journal of Vacuum Science and Technology B 27, 209, 2009). No measured shift was compared for Ga.", "limits": "There is no silicon channel, gate metal or fixed charge, and the layer was put at the interface by hand. The potentials have no explicit long-range electrostatics. PET-MAD's energies favour large dipoles more than r²SCAN's do, so it probably exaggerates differences between layers. The slab's free faces can set its gap. The melt's height is fixed by an assumed volume for each oxide, which the added thickness mostly repeats.", "note": "This is one small glass. Its step scatters from glass to glass by 0.6 to 1.2 V, depending on the layer, so only the mean of many is a prediction. A state's shares are as our DFT code divides it among the atoms, and another division would give other shares.", "caution": "Some of these results are doubtful; see the notes after them.", "zero_of_the_shifts": "The blank only adds HfO₂ to HfO₂, which should shift nothing, yet its vacuum step lies 0.26 ± 0.05 V from that of the stack with no layer, for an unknown cause. So the zero of these shifts is unsure by about that much, and those from the blank were mostly more negative than the measured ones. This layer's mean shift is negative from the blank and positive from the stack with no layer, so the calculation doesn't show which way it moves a threshold.", "threshold_shift_of_all_cells_V": {"mean": -0.204, "standard_error": 0.069, "cells": 127, "mean_from_the_stack_with_no_layer": 0.061}, "r2SCAN": {"vacuum_step_hafnia_less_silica_eV": -1.548, "slab_gap_eV": 3.704, "highest_filled_state_shares": {"O": 0.95, "Si": 0.0, "Hf": 0.04, "Ga": 0.0, "Dy": 0.0}, "lowest_empty_state_shares": {"O": 0.55, "Si": 0.03, "Hf": 0.1, "Ga": 0.29, "Dy": 0.04}, "threshold_shift_V": -0.112, "largest_force_left_eV_per_angstrom": 0.103, "dopants": {"Dy": {"effective_coordination_number": 5.72, "oxygen_bond_angstrom": 2.267, "share_of_its_oxygens_on_Si": 0.23, "share_of_its_oxygens_on_Hf": 0.77}, "Ga": {"effective_coordination_number": 4.07, "oxygen_bond_angstrom": 1.88, "share_of_its_oxygens_on_Si": 0.36, "share_of_its_oxygens_on_Hf": 0.57}}, "Si_O_Si_bridges": 44, "oxygens_on_one_Si": 8, "O_O_bonds": 0}, "structure_from_the_learned_potentials": {"cell_angstrom": [10.5, 10.5, 29.0], "elements": "O O O O O O Si O O O O Si O Si O O O O O O Si Si O O O Si O O Si Si O O Si O O O Si Si O O O Si O Si O Si O O O O O Si Si Si O O Si Si O Si O Si O Si O O O Si O O O Si O Hf Hf O O Hf O Hf Hf O O Hf O O Hf O O O O O Hf Hf Hf O O O O O O Hf O Hf O O O Hf O Hf O Hf Hf Hf O O Hf O O O O O O Hf O O O O O O O O Hf O O O Hf Hf O O Hf Hf O O O O O O Ga O O O Dy Ga O O O Dy Dy Dy Ga Ga O O", "tags": "01110010100100101010101110010100001011001011010001100111001001001101110112221122112222222111111122212222122211122111112121111222112112212122211111111111111111111111", "positions_angstrom": [[5.513, 0.102, 5.69], [9.443, 0.745, 9.946], [10.271, 5.853, 12.153], [6.132, 7.163, 10.653], [1.048, 9.253, 6.454], [4.401, 6.578, 8.579], [4.338, 3.424, 9.809], [0.268, 1.223, 5.649], [5.994, 8.584, 12.959], [9.171, 1.807, 7.635], [7.974, 6.078, 5.521], [5.338, 9.883, 13.689], [6.774, 4.021, 6.499], [9.333, 6.546, 8.263], [3.395, 4.278, 13.546], [2.059, 8.61, 8.768], [8.585, 10.029, 12.122], [5.366, 3.629, 8.581], [9.5, 6.685, 9.855], [2.837, 3.448, 9.141], [5.067, 7.698, 9.539], [8.251, 4.642, 6.3], [4.303, 4.612, 10.943], [8.483, 4.342, 13.417], [1.014, 9.506, 13.653], [6.03, 10.327, 8.704], [4.247, 4.987, 6.536], [6.758, 10.488, 10.14], [10.263, 1.562, 8.788], [2.332, 8.729, 10.392], [8.074, 7.434, 7.708], [4.642, 2.486, 6.282], [9.298, 1.867, 6.015], [9.106, 3.44, 5.578], [7.53, 1.917, 11.499], [2.879, 0.58, 6.189], [5.961, 2.013, 11.919], [9.008, 5.822, 13.164], [4.71, 0.629, 8.164], [7.489, 8.835, 5.594], [3.729, 9.625, 13.674], [4.408, 0.924, 6.574], [1.224, 7.714, 11.039], [2.315, 10.231, 13.069], [7.22, 0.104, 7.651], [4.654, 4.548, 12.529], [5.75, 8.758, 8.467], [9.016, 5.047, 7.689], [2.831, 7.26, 6.633], [1.628, 3.148, 11.557], [2.277, 10.039, 11.401], [1.318, 0.357, 6.57], [1.547, 7.996, 7.36], [1.501, 3.694, 10.067], [7.842, 6.833, 12.617], [1.25, 5.297, 10.03], [7.268, 7.373, 6.275], [4.265, 6.544, 6.956], [7.704, 7.299, 17.52], [5.257, 3.793, 6.968], [1.049, 0.831, 8.107], [6.27, 7.154, 12.276], [5.643, 7.14, 6.314], [7.098, 10.354, 6.039], [4.897, 2.134, 10.664], [3.901, 8.322, 10.489], [0.276, 7.023, 7.643], [8.15, 0.496, 10.924], [5.285, 6.007, 12.928], [0.249, 2.977, 9.364], [8.124, 0.929, 5.377], [0.332, 6.393, 10.747], [2.026, 1.96, 19.696], [0.388, 1.933, 23.192], [0.389, 7.188, 23.19], [5.641, 3.086, 23.614], [3.75, 4.837, 17.913], [5.597, 3.686, 18.148], [9.142, 8.337, 23.615], [9.139, 9.773, 22.086], [0.373, 0.796, 19.471], [9.036, 9.885, 19.88], [2.134, 8.335, 23.616], [7.388, 7.189, 23.195], [7.388, 0.684, 21.606], [3.888, 0.683, 21.604], [2.139, 4.522, 22.094], [5.639, 8.337, 23.623], [9.139, 5.895, 23.564], [1.85, 5.765, 15.368], [2.132, 4.773, 19.943], [3.586, 7.365, 17.354], [0.153, 5.934, 16.101], [2.218, 8.881, 17.883], [7.483, 0.711, 19.505], [5.622, 7.289, 19.261], [7.392, 3.41, 21.799], [3.889, 5.935, 21.608], [0.392, 5.926, 21.611], [7.455, 10.088, 17.726], [0.39, 3.4, 21.801], [3.888, 7.186, 23.195], [5.636, 0.646, 23.56], [2.138, 9.771, 22.085], [0.502, 2.067, 17.618], [0.388, 8.65, 21.792], [2.141, 5.893, 23.565], [5.64, 4.526, 22.089], [5.832, 6.811, 15.741], [3.816, 0.65, 19.53], [9.586, 6.682, 14.451], [5.638, 9.774, 22.091], [9.142, 4.524, 22.093], [7.423, 6.293, 19.504], [8.894, 4.665, 16.074], [9.194, 4.808, 19.945], [2.216, 3.37, 18.285], [5.677, 10.397, 20.012], [2.137, 3.082, 23.622], [5.772, 4.227, 16.221], [3.889, 3.409, 21.804], [0.28, 7.418, 17.411], [0.316, 9.855, 18.085], [3.825, 6.252, 19.387], [0.436, 2.973, 14.532], [9.138, 0.643, 23.559], [3.89, 8.657, 21.806], [0.388, 0.676, 21.607], [5.559, 4.775, 19.935], [9.225, 7.337, 19.556], [7.388, 5.936, 21.611], [8.419, 1.868, 15.706], [9.144, 8.734, 17.978], [9.139, 3.085, 23.619], [5.637, 5.895, 23.563], [4.009, 9.827, 18.065], [7.389, 1.94, 23.188], [0.408, 6.117, 19.492], [7.388, 8.657, 21.804], [2.137, 0.641, 23.557], [3.888, 1.936, 23.19], [1.434, 1.443, 15.83], [2.138, 9.946, 19.876], [7.345, 4.892, 18.104], [9.21, 1.898, 19.663], [2.073, 7.321, 19.467], [2.675, 2.805, 16.356], [6.998, 2.278, 18.378], [7.686, 0.208, 15.896], [8.987, 9.411, 15.726], [5.756, 3.384, 12.767], [2.267, 1.285, 13.704], [3.965, 5.556, 15.732], [9.072, 3.254, 14.735], [4.174, 2.342, 18.559], [2.099, 10.2, 16.323], [5.607, 0.744, 12.858], [5.618, 8.441, 17.236], [9.522, 8.894, 13.683], [9.058, 3.411, 18.138], [1.91, 3.114, 13.311], [7.134, 5.63, 16.335], [0.527, 4.774, 17.878], [6.041, 10.025, 15.19]]}, "structure_after_r2SCAN": {"cell_angstrom": [10.5, 10.5, 29.0], "elements": "O O O O O O Si O O O O Si O Si O O O O O O Si Si O O O Si O O Si Si O O Si O O O Si Si O O O Si O Si O Si O O O O O Si Si Si O O Si Si O Si O Si O Si O O O Si O O O Si O Hf Hf O O Hf O Hf Hf O O Hf O O Hf O O O O O Hf Hf Hf O O O O O O Hf O Hf O O O Hf O Hf O Hf Hf Hf O O Hf O O O O O O Hf O O O O O O O O Hf O O O Hf Hf O O Hf Hf O O O O O O Ga O O O Dy Ga O O O Dy Dy Dy Ga Ga O O", "tags": "01110010100100101010101110010100001011001011010001100111001001001101110112221122112222222111111122212222122211122111112121111222112112212122211111111111111111111111", "positions_angstrom": [[5.513, 0.102, 5.69], [9.446, 0.74, 9.936], [10.31, 5.828, 12.075], [6.15, 7.133, 10.569], [1.048, 9.253, 6.454], [4.401, 6.578, 8.579], [4.33, 3.435, 9.791], [0.268, 1.223, 5.649], [5.964, 8.606, 12.82], [9.171, 1.807, 7.635], [7.974, 6.078, 5.521], [5.296, 9.892, 13.547], [6.774, 4.021, 6.499], [9.333, 6.546, 8.263], [3.435, 4.334, 13.467], [2.059, 8.61, 8.768], [8.529, 10.08, 12.105], [5.366, 3.629, 8.581], [9.499, 6.727, 9.849], [2.837, 3.448, 9.141], [5.058, 7.704, 9.521], [8.251, 4.642, 6.3], [4.33, 4.647, 10.888], [8.416, 4.364, 13.181], [0.966, 9.684, 13.533], [6.03, 10.327, 8.704], [4.247, 4.987, 6.536], [6.746, 10.501, 10.134], [10.263, 1.562, 8.788], [2.342, 8.74, 10.369], [8.074, 7.434, 7.708], [4.642, 2.486, 6.282], [9.298, 1.867, 6.015], [9.106, 3.44, 5.578], [7.529, 1.968, 11.425], [2.879, 0.58, 6.189], [5.962, 2.04, 11.857], [8.986, 5.832, 12.999], [4.71, 0.629, 8.164], [7.489, 8.835, 5.594], [3.69, 9.658, 13.511], [4.408, 0.924, 6.574], [1.237, 7.732, 11.041], [2.301, 10.327, 12.927], [7.22, 0.104, 7.651], [4.694, 4.574, 12.461], [5.75, 8.758, 8.467], [9.016, 5.047, 7.689], [2.831, 7.26, 6.633], [1.621, 3.273, 11.52], [2.26, 10.107, 11.273], [1.318, 0.357, 6.57], [1.547, 7.996, 7.36], [1.489, 3.74, 10.015], [7.87, 6.896, 12.465], [1.253, 5.345, 9.905], [7.268, 7.373, 6.275], [4.265, 6.544, 6.956], [7.666, 7.294, 17.264], [5.257, 3.793, 6.968], [1.049, 0.831, 8.107], [6.284, 7.176, 12.181], [5.643, 7.14, 6.314], [7.098, 10.354, 6.039], [4.863, 2.14, 10.641], [3.905, 8.318, 10.491], [0.276, 7.023, 7.643], [8.134, 0.532, 10.89], [5.333, 6.024, 12.857], [0.241, 2.986, 9.347], [8.124, 0.929, 5.377], [0.361, 6.414, 10.687], [1.974, 1.946, 19.399], [0.326, 1.941, 22.882], [0.326, 7.196, 22.88], [5.578, 3.094, 23.303], [3.689, 4.829, 17.6], [5.533, 3.677, 17.832], [9.08, 8.346, 23.305], [9.077, 9.781, 21.776], [0.314, 0.792, 19.166], [8.968, 9.88, 19.582], [2.071, 8.343, 23.306], [7.326, 7.197, 22.885], [7.325, 0.692, 21.295], [3.825, 0.692, 21.293], [2.076, 4.53, 21.783], [5.576, 8.345, 23.312], [9.076, 5.903, 23.253], [1.786, 5.734, 15.079], [2.088, 4.76, 19.641], [3.539, 7.359, 17.063], [0.119, 5.877, 15.868], [2.176, 8.873, 17.602], [7.422, 0.713, 19.205], [5.57, 7.268, 18.976], [7.329, 3.418, 21.488], [3.826, 5.943, 21.298], [0.329, 5.934, 21.3], [7.406, 10.077, 17.457], [0.328, 3.409, 21.491], [3.825, 7.194, 22.884], [5.573, 0.654, 23.25], [2.075, 9.779, 21.775], [0.422, 2.04, 17.356], [0.326, 8.658, 21.482], [2.079, 5.901, 23.254], [5.578, 4.534, 21.779], [5.815, 6.846, 15.499], [3.762, 0.646, 19.22], [9.53, 6.681, 14.3], [5.576, 9.782, 21.781], [9.08, 4.532, 21.782], [7.388, 6.286, 19.207], [8.822, 4.638, 15.813], [9.128, 4.803, 19.636], [2.162, 3.349, 17.987], [5.618, 10.386, 19.703], [2.074, 3.091, 23.311], [5.719, 4.243, 15.917], [3.826, 3.417, 21.494], [0.239, 7.38, 17.15], [0.271, 9.825, 17.811], [3.774, 6.232, 19.092], [0.363, 3.003, 14.344], [9.075, 0.651, 23.249], [3.827, 8.665, 21.496], [0.325, 0.684, 21.297], [5.482, 4.749, 19.627], [9.187, 7.331, 19.291], [7.325, 5.944, 21.301], [8.4, 1.822, 15.415], [9.1, 8.724, 17.703], [9.076, 3.093, 23.308], [5.574, 5.903, 23.253], [3.956, 9.82, 17.77], [7.326, 1.948, 22.878], [0.361, 6.121, 19.194], [7.325, 8.665, 21.494], [2.075, 0.649, 23.247], [3.825, 1.944, 22.879], [1.33, 1.404, 15.567], [2.088, 9.943, 19.58], [7.278, 4.884, 17.817], [9.146, 1.884, 19.381], [2.029, 7.303, 19.186], [2.582, 2.771, 16.067], [6.94, 2.276, 18.072], [7.637, 0.193, 15.646], [8.952, 9.396, 15.508], [5.774, 3.401, 12.713], [2.3, 1.375, 13.531], [3.931, 5.614, 15.476], [8.999, 3.244, 14.474], [4.114, 2.332, 18.247], [2.037, 10.186, 16.067], [5.618, 0.764, 12.774], [5.585, 8.449, 16.991], [9.542, 8.87, 13.513], [8.99, 3.398, 17.862], [1.92, 3.228, 13.264], [7.09, 5.629, 16.053], [0.472, 4.734, 17.607], [5.972, 10.003, 15.052]]}, "notes_on_the_results": {"known_limit": "Where our DFT code holds a lanthanide's 4f shell in the core, it uses pslibrary's PAW files with an added f projector. That projector was set by agreement with VASP, so a repeat in VASP isn't wholly independent. "}, "run_times": ["melt and quench of 2 cells with the learned potential PET-MAD, 64 runs (164 atoms): 2,379 to 7,115 s each on 4 vCPUs (AMD EPYC, Intel Xeon).", "r²SCAN relaxation in our DFT code, 128 runs (164 atoms): 133 to 1,207 s each on 16 vCPUs (AMD EPYC, Intel Xeon).", "HSE06 single point in our DFT code, 4 runs (164 atoms): 446 to 975 s each on 16 vCPUs (AMD EPYC, Intel Xeon)."]}